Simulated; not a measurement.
{"formula": "Rb2CaIrO6", "space_group": "Fm-3m", "property": "magnetic ground state among collinear orders", "method": {"name": "r²SCAN", "program": "The DFT code, and the DFT code for spin–orbit coupling, in r²SCAN's locally collinear form", "known_error": "On oxides and halides that come out as metals without a U in our tests, it told rightly whether a magnet has a net moment or is an antiferromagnet in 25 of 44, and gave moments to 32 of 38 that have no magnetic order. Its competing phases and elements may have used any of our builds. Put on one zero, their energies agreed within 0.13 meV per atom in nine of ten, but about one magnetic run in fifty ended in another state."}, "notes": ["The moments are spins alone, and a site's is that within a sphere whose radius is about 0.4 of its atom's shortest bond. That holds only a third to three quarters of a 4d or 5d ion's spin.", "The values with spin–orbit coupling rest on a further run, with no atom moved and the spins started along c. All the others leave it out.", "The polarisation is averaged over about 0.1 eV.", "Without a U, r²SCAN can turn an insulating oxide or halide with moments into a metal.", "The magnetic orders were compared without spin–orbit coupling, which is strong on Ir, and can change which is lowest.", "r²SCAN can give a metal moments that are too large, or that the real one lacks, and can choose the wrong order."], "caution": "Some of these results are doubtful; see the notes after them.", "structure": {"cell": {"a": 8.395}, "sites": [["Rb", "8c", 0.25, 0.25, 0.25], ["Ca", "4a", 0, 0, 0], ["Ir", "4b", 0.5, 0.5, 0.5], ["O", "24e", 0.2775, 0, 0]], "relaxed_in": "r²SCAN", "starting_structure": "a calculated one from the Alexandria database"}, "values": {"magnetic_order": "ferromagnetic", "kind_of_order_is_decided_in_this_method": false, "net_moment_μB_per_formula_unit": 0.86, "magnetisation_T": 0.068, "site_moments_μB": {"Ir": 0.31, "O": 0.05}, "spin_polarisation_at_fermi_level_percent": 68, "with_spin_orbit": {"sizes_of_spin_moments_μB": {"Ir": 0.29}, "net_spin_moment_μB_per_formula_unit": 0.82}, "without_it_on_the_same_k_points": {"sizes_of_spin_moments_μB": {"Ir": 0.33}, "net_spin_moment_μB_per_formula_unit": 0.9}, "list_of_orders": [{"order": "spins opposed in half of the Ir–Ir pairs at 5.94 Å", "energy_meV_per_magnetic_atom": -0.1}, {"order": "parallel spins", "energy_meV_per_magnetic_atom": 0}, {"order": "spins opposed in 2/3 of the Ir–Ir pairs at 5.94 Å (0.2 μB on Ir)", "energy_meV_per_magnetic_atom": 8.5}, {"order": "no moments", "energy_meV_per_magnetic_atom": 10.5}]}, "ground_state": {"method": "r²SCAN", "program": "The DFT code, and the DFT code for spin–orbit coupling, in r²SCAN's locally collinear form", "energy_above_hull_meV_per_atom": 16}, "notes_on_the_results": {"notes": ["By their coarse meshes of k-points, the list's energies can be several meV off.", "The magnetic order is undecided, since the lowest states are too close to rank with confidence. One of them has opposed spins and no net moment, and the values are for another.", "This is the lowest state found from eight collinear starts. The list's distances and energies, per Ir, are from rougher runs with fewer k-points, on the structure relaxed from parallel spins. With the full k-points, and relaxed only where that promised a gain, the best other state lies 3.6 meV per Ir higher.", "It isn't a half-metal: the minority spin has a gap of 0.52 eV, but the Fermi level lies 0.16 eV above it.", "With spin–orbit coupling, Ir's spin density can point many ways within each atom, and r²SCAN has no unique form for that. The run with it takes the locally collinear form, which follows the spin's direction at each point. The gap and Ir's spin can depend strongly on that choice, and on the code. The projected form, which is the DFT code's default and takes only the spin along one axis, tends to give narrower gaps, and the multicollinear form wider ones. None is known to be the most accurate.", "The integral of the spin density's size, whatever its direction, is 0.86 μB per formula unit with the coupling and 0.94 without it."]}}